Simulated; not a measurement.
{"formula": "La5Te7", "space_group": "C2/m", "property": "relaxed structure and formation energy", "method": {"name": "r²SCAN+rVV10", "program": "dft"}, "notes": ["A learned potential took the relaxation's first steps, and DFT finished it. No distortion of lower symmetry was looked for, except any that an order of spins or orbitals brings, so the crystal may be unstable against one.", "The values with spin–orbit coupling rest on a further run, with no atom moved. All the others leave it out.", "The hull is built from a list of measured and predicted phases of these elements, in the same method. Most of those were relaxed by a learned potential and then loosely by DFT, which in a few left the potential's cell as it was.", "The states at the Fermi level are averaged over about 0.1 eV.", "A label such as La1 counts that element's sites, in the structure's order.", "The formation energy is relative to double hcp La and trigonal Te.", "Our list of phases has no other structure of this formula, so none was compared."], "structure": {"cell": {"a": 15.017, "b": 4.448, "c": 13.577, "beta": 104.89}, "sites": [["La", "2a", 0, 0, 0], ["La", "4i", 0.1149, 0, 0.4235], ["La", "4i", 0.3008, 0, 0.1893], ["Te", "2d", 0, 0.5, 0.5], ["Te", "4i", 0.0393, 0, 0.7835], ["Te", "4i", 0.2599, 0, 0.6516], ["Te", "4i", 0.3394, 0, 0.9505]], "relaxed_in": "r²SCAN+rVV10", "before_relaxation": {"source": "a calculated one from the Alexandria database", "space_group": "C2/m", "cell": {"a": 15.101, "b": 4.46, "c": 13.621, "beta": 104.78}, "sites": [["La", "2a", 0, 0, 0], ["La", "4i", 0.1144, 0, 0.423], ["La", "4i", 0.2999, 0, 0.1888], ["Te", "2d", 0, 0.5, 0.5], ["Te", "4i", 0.0407, 0, 0.7837], ["Te", "4i", 0.2601, 0, 0.6514], ["Te", "4i", 0.3395, 0, 0.9507]]}}, "values": {"formation_energy_eV_per_atom": -1.835, "energy_above_hull_meV_per_atom": 42, "cohesive_energy_eV_per_atom": 5.06, "band_gap_eV": 0.0, "states_at_fermi_level_per_eV_per_atom": 0.17, "unenhanced_sommerfeld_coefficient_mJ_per_K2_per_mol_of_atoms": 0.41, "density_g_per_cm3": 6.02, "volume_Å3_per_atom": 36.52, "magnetic_order": "none", "formation_energy_with_spin_orbit_eV_per_atom": -1.829, "band_gap_with_spin_orbit_eV": 0.0, "states_at_fermi_level_with_spin_orbit_per_eV_per_atom": 0.17, "dimensions_of_bonding": 3, "is_polar": false, "nearest_neighbours_Å": {"La–Te": 3.14}, "neighbours": {"La1 and La2": "6 Te at 3.14 to 3.30 Å [LaTe₆ octahedron, angles 83 to 97°]", "La3": "7 Te at 3.22 to 3.44 Å", "Te1": "4 La at 3.15 Å", "Te2": "4 La (1 at 3.14, 1 at 3.15 and 2 at 3.22 Å)", "Te3 and Te4": "5 La at 3.22 to 3.44 Å"}, "lowest_mixture_of_other_formulas": [{"formula": "La2Te3", "space_group": "Pnma", "share_of_atoms": 0.833, "formation_energy_eV_per_atom": -1.885, "structure_is_by_analogy": true}, {"formula": "LaTe", "space_group": "Fm-3m", "share_of_atoms": 0.167, "formation_energy_eV_per_atom": -1.842, "structure_is_from": "the Materials Project"}], "energy_above_that_mixture_meV_per_atom": 42}, "notes_on_the_results": {"notes": ["Through its 6 Te, La1 shares edges with 8 La, and corners with 6 La (La–Te–La 124 to 156°). Through its 6 Te, La2 shares edges with 6 La, and corners with 9 La (La–Te–La 112 to 180°). Through its 7 Te, La3 shares faces with 2 La, edges with 6 La, and corners with 8 La.", "The relaxed crystal is itself among the listed phases, one from Alexandria.", "No lower state came from starting with parallel spins."], "on_the_method": {"known_error": "On compounds with a large volume per atom in our tests, it missed measured formation enthalpies by 0.06 eV per atom and volumes by 1.7% on average. Its competing phases and elements may have used any of our builds. Put on one zero, their energies agreed within 0.13 meV per atom in nine of ten, but about one magnetic run in fifty ended in another state."}}, "run_times": {"relaxation_and_ground_state": ["The learned potential PET-MAD, first guess at the structure, which DFT may not use (12 atoms): 11 s on 4 vCPUs (Intel Xeon).", "r²SCAN+rVV10 single point (12 atoms, 25 k-points, spin-polarised): 25 s on 4 vCPUs (AMD EPYC).", "r²SCAN+rVV10 single point, 3 runs (12 atoms, 80 k-points, light settings): from 8 s to 14 s (spin-polarised) on 16 vCPUs (AMD EPYC), summing to 35 s.", "r²SCAN+rVV10 relaxation, 2 runs (12 atoms): 24 s (108 k-points, 6 steps) and 27 s (225 k-points, 4 steps) on 16 vCPUs (AMD EPYC).", "r²SCAN+rVV10 single point with band energies (12 atoms, 120 k-points, bands at 168 k-points): 26 s on 16 vCPUs (AMD EPYC).", "r²SCAN+rVV10 single point with density of states (12 atoms, 60 k-points, 480-point k-mesh for the density of states): 20 s on 16 vCPUs (AMD EPYC).", "r²SCAN+rVV10+SOC single point with density of states (12 atoms, 60 k-points, 480-point k-mesh for the density of states): 70 s on 16 vCPUs (AMD EPYC).", "Together these used 56 vCPU-minutes."]}}